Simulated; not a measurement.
{"material": "amorphous Ga₀.₇Al₀.₃O₁.₀₉N₀.₂₇ on GaN", "family": "amorphous insulators on GaN and silicon carbide", "design": {"channel": "GaN", "host": "Ga", "guest": "Al", "share": 0.3, "nitrogen": 0.2}, "what": "one periodic stack of amorphous Ga₀.₇Al₀.₃O₁.₀₉N₀.₂₇ and GaN(0001), with two interfaces", "formula": "Al17Ga160H18N137O69", "method": "Quenched from the melt with the learned potential PET-MAD, and partly relaxed in r²SCAN with the channel's inner planes held. The barriers use this stack's line-up, HSE06 edges for the channel, and dielectric-dependent PBE0 edges for the vibrating glass. The channel is two mirrored halves, whose backs are capped with hydrogen and face each other across a gap.", "check_against_measurements": {"summary": "Barriers for holes were compared with 18 photoemission values from three groups, mostly of simple oxides on GaN. A change of insulator within one group's values was 0.63 eV off, against 1.03 eV for predicting no change, but among the metal oxides alone it was hardly better than predicting no change. Barriers for electrons failed the same check (1.6 eV off, no better than no change), and oxynitrides, the interface's own dipole and the other properties are unchecked.", "properties": {"barrier for holes": {"bar": "missed, with an error in a change of 0.63 eV, where 0.5 was allowed and predicting no change gives 1.03", "least_change_taken_as_resolved": "0.65 eV"}}, "failed": {"barrier for electrons": "an error in a change of 1.63 eV, against a bar of 0.50 and 1.60 for predicting no change"}}, "known_limit": "Against 12 measured cases on GaN and SiC, ten of this method's conduction edges were within about 0.8 eV, as often high as low. MgO's was about 3 eV too low, and that of an oxide of Al and Ti 1.5 eV too high. So a change in the barrier for electrons between insulators was no better than predicting none.", "caveats": ["By our own rule, a cell is partly crystallised if its cations' strongest Bragg peak is over half a perfect crystal's. Glassy ones have 0.15 to 0.4 of it, and some lie between.", "The hybrid's gaps of these glasses can miss those of real films by about 2 eV either way. Silica's is 9.9 eV against a measured 8.9 (Afanas'ev and Stesmans, 2000), and MgO's barriers on GaN are 2.3 eV for holes and 0.1 for electrons, against a measured 1.2 and 2.8 (Supardan and colleagues, 2019)."], "against_photoemission": "This very pair wasn't compared. In the check's Ga₂O₃ on GaN, the insulator's conduction edge over the channel's valence edge is 0.38 eV below one group's measured value, and the barrier for holes is within 0.1 eV of one group's measured value. Nitrogen moves the valence edge, and this design may miss by another amount.", "quench_ps": 13.8, "partly_crystallised": false, "strongest_bragg_peak_of_the_cations": 0.304, "barriers_ev": {"electrons": 0.591, "holes": 0.596}, "r2scan_gap_at_one_k_point_ev": 0.909, "largest_force_left_ev_angstrom": 0.025, "structure_from_learned_potential": {"lattice_angstrom": [[9.567, 5.524, 0.0], [-9.567, 5.524, 0.0], [0.0, 0.0, 48.276]], "sites_fractional": [["Ga", 0.9978, 0.5018, 0.5807], ["Ga", 0.1674, 0.8332, 0.581], ["Ga", 0.0052, 0.0043, 0.5791], ["Ga", 0.1724, 0.3372, 0.5815], ["Ga", 0.3329, 0.6656, 0.5844], ["Ga", 0.3326, 0.1688, 0.5778], ["Ga", 0.5021, 0.5036, 0.5796], ["Ga", 0.6614, 0.8345, 0.58], ["Ga", 0.4978, 0.9994, 0.5829], ["Ga", 0.6673, 0.3315, 0.5803], ["Ga", 0.8298, 0.6687, 0.5797], ["Ga", 0.8333, 0.1629, 0.5824], ["N", 0.1675, 0.6657, 0.5686], ["N", 0.3332, 0.9993, 0.5674], ["N", 0.1679, 0.1718, 0.5659], ["N", 0.3347, 0.5049, 0.5675], ["N", 0.4941, 0.8328, 0.5684], ["N", 0.5037, 0.3362, 0.5676], ["N", 0.6672, 0.6718, 0.5666], ["N", 0.8325, 0.9989, 0.5679], ["N", 0.6671, 0.1641, 0.5685], ["N", 0.8316, 0.501, 0.5674], ["N", 0.0008, 0.8329, 0.5682], ["N", 0.9992, 0.333, 0.57], ["Ga", 0.1678, 0.6666, 0.5279], ["Ga", 0.3338, 0.9993, 0.5273], ["Ga", 0.1668, 0.1679, 0.5264], ["Ga", 0.3332, 0.5013, 0.5276], ["Ga", 0.4981, 0.8328, 0.5279], ["Ga", 0.501, 0.3342, 0.527], ["Ga", 0.6666, 0.6675, 0.5267], ["Ga", 0.8329, 0.9999, 0.5274], ["Ga", 0.6664, 0.1655, 0.5278], ["Ga", 0.8332, 0.5, 0.5271], ["Ga", 0.0006, 0.8332, 0.5274], ["Ga", 1.0, 0.3329, 0.5282], ["N", 0.0, 0.5, 0.5141], ["N", 0.1667, 0.8333, 0.5141], ["N", 0.0, 0.0, 0.5141], ["N", 0.1667, 0.3333, 0.5141], ["N", 0.3333, 0.6667, 0.5141], ["N", 0.3333, 0.1667, 0.5141], ["N", 0.5, 0.5, 0.5141], ["N", 0.6667, 0.8333, 0.5141], ["N", 0.5, 0.0, 0.5141], ["N", 0.6667, 0.3333, 0.5141], ["N", 0.8333, 0.6667, 0.5141], ["N", 0.8333, 0.1667, 0.5141], ["Ga", 0.0, 0.5, 0.4736], ["Ga", 0.1667, 0.8333, 0.4736], ["Ga", 0.0, 0.0, 0.4736], ["Ga", 0.1667, 0.3333, 0.4736], ["Ga", 0.3333, 0.6667, 0.4736], ["Ga", 0.3333, 0.1667, 0.4736], ["Ga", 0.5, 0.5, 0.4736], ["Ga", 0.6667, 0.8333, 0.4736], ["Ga", 0.5, 0.0, 0.4736], ["Ga", 0.6667, 0.3333, 0.4736], ["Ga", 0.8333, 0.6667, 0.4736], ["Ga", 0.8333, 0.1667, 0.4736], ["N", 0.1667, 0.6667, 0.4603], ["N", 0.3333, 1.0, 0.4603], ["N", 0.1667, 0.1667, 0.4603], ["N", 0.3333, 0.5, 0.4603], ["N", 0.5, 0.8333, 0.4603], ["N", 0.5, 0.3333, 0.4603], ["N", 0.6667, 0.6667, 0.4603], ["N", 0.8333, 1.0, 0.4603], ["N", 0.6667, 0.1667, 0.4603], ["N", 0.8333, 0.5, 0.4603], ["N", 0.0, 0.8333, 0.4603], ["N", 1.0, 0.3333, 0.4603], ["Ga", 0.1667, 0.6667, 0.4198], ["Ga", 0.3333, 1.0, 0.4198], ["Ga", 0.1667, 0.1667, 0.4198], ["Ga", 0.3333, 0.5, 0.4198], ["Ga", 0.5, 0.8333, 0.4198], ["Ga", 0.5, 0.3333, 0.4198], ["Ga", 0.6667, 0.6667, 0.4198], ["Ga", 0.8333, 1.0, 0.4198], ["Ga", 0.6667, 0.1667, 0.4198], ["Ga", 0.8333, 0.5, 0.4198], ["Ga", 0.0, 0.8333, 0.4198], ["Ga", 1.0, 0.3333, 0.4198], ["N", 0.0, 0.5, 0.4065], ["N", 0.1667, 0.8333, 0.4065], ["N", 0.0, 0.0, 0.4065], ["N", 0.1667, 0.3333, 0.4065], ["N", 0.3333, 0.6667, 0.4065], ["N", 0.3333, 0.1667, 0.4065], ["N", 0.5, 0.5, 0.4065], ["N", 0.6667, 0.8333, 0.4065], ["N", 0.5, 0.0, 0.4065], ["N", 0.6667, 0.3333, 0.4065], ["N", 0.8333, 0.6667, 0.4065], ["N", 0.8333, 0.1667, 0.4065], ["Ga", 0.0, 0.5, 0.366], ["Ga", 0.1667, 0.8333, 0.366], ["Ga", 0.0, 0.0, 0.366], ["Ga", 0.1667, 0.3333, 0.366], ["Ga", 0.3333, 0.6667, 0.366], ["Ga", 0.3333, 0.1667, 0.366], ["Ga", 0.5, 0.5, 0.366], ["Ga", 0.6667, 0.8333, 0.366], ["Ga", 0.5, 0.0, 0.366], ["Ga", 0.6667, 0.3333, 0.366], ["Ga", 0.8333, 0.6667, 0.366], ["Ga", 0.8333, 0.1667, 0.366], ["N", 0.1667, 0.6667, 0.3527], ["N", 0.3333, 1.0, 0.3527], ["N", 0.1667, 0.1667, 0.3527], ["N", 0.3333, 0.5, 0.3527], ["N", 0.5, 0.8333, 0.3527], ["N", 0.5, 0.3333, 0.3527], ["N", 0.6667, 0.6667, 0.3527], ["N", 0.8333, 1.0, 0.3527], ["N", 0.6667, 0.1667, 0.3527], ["N", 0.8333, 0.5, 0.3527], ["N", 0.0, 0.8333, 0.3527], ["N", 1.0, 0.3333, 0.3527], ["H", 0.3333, 1.0, 0.3316], ["H", 0.1667, 0.1667, 0.3316], ["H", 0.3333, 0.5, 0.3316], ["H", 0.5, 0.8333, 0.3316], ["H", 0.6667, 0.6667, 0.3316], ["H", 0.6667, 0.1667, 0.3316], ["H", 0.8333, 0.5, 0.3316], ["H", 0.0, 0.8333, 0.3316], ["H", 1.0, 0.3333, 0.3316], ["Ga", 0.0017, 0.4954, 0.9993], ["Ga", 0.1677, 0.8291, 0.0009], ["Ga", 0.999, 0.9951, 0.0018], ["Ga", 0.1767, 0.3341, 0.9977], ["Ga", 0.3357, 0.6699, 0.0007], ["Ga", 0.3349, 0.1643, 0.9982], ["Ga", 0.5022, 0.5022, 1.0], ["Ga", 0.6645, 0.8327, 0.0], ["Ga", 0.5037, 0.0024, 0.0005], ["Ga", 0.6695, 0.3366, 0.9976], ["Ga", 0.8273, 0.6586, 0.0005], ["Ga", 0.8381, 0.1667, 0.0005], ["N", 0.1673, 0.6645, 0.0141], ["N", 0.3323, 0.9992, 0.0131], ["N", 0.1684, 0.1638, 0.0119], ["N", 0.3361, 0.501, 0.0132], ["N", 0.5021, 0.8347, 0.0142], ["N", 0.5007, 0.3333, 0.0121], ["N", 0.6667, 0.6678, 0.0134], ["N", 0.8326, 0.9974, 0.0136], ["N", 0.6733, 0.173, 0.0127], ["N", 0.8337, 0.4968, 0.013], ["N", 0.9979, 0.827, 0.0132], ["N", 0.0072, 0.33, 0.0131], ["Ga", 0.1666, 0.666, 0.054], ["Ga", 0.3332, 0.0002, 0.0536], ["Ga", 0.1677, 0.1674, 0.0532], ["Ga", 0.3333, 0.4999, 0.0536], ["Ga", 0.5002, 0.8335, 0.0541], ["Ga", 0.5004, 0.3332, 0.053], ["Ga", 0.6666, 0.667, 0.0539], ["Ga", 0.8327, 0.9997, 0.054], ["Ga", 0.6679, 0.1684, 0.0533], ["Ga", 0.8333, 0.4988, 0.0534], ["Ga", 0.9998, 0.832, 0.0539], ["Ga", 0.0016, 0.3332, 0.0533], ["N", 0.0, 0.5, 0.0671], ["N", 0.1667, 0.8333, 0.0671], ["N", 0.0, 0.0, 0.0671], ["N", 0.1667, 0.3333, 0.0671], ["N", 0.3333, 0.6667, 0.0671], ["N", 0.3333, 0.1667, 0.0671], ["N", 0.5, 0.5, 0.0671], ["N", 0.6667, 0.8333, 0.0671], ["N", 0.5, 0.0, 0.0671], ["N", 0.6667, 0.3333, 0.0671], ["N", 0.8333, 0.6667, 0.0671], ["N", 0.8333, 0.1667, 0.0671], ["Ga", 0.0, 0.5, 0.1076], ["Ga", 0.1667, 0.8333, 0.1076], ["Ga", 0.0, 0.0, 0.1076], ["Ga", 0.1667, 0.3333, 0.1076], ["Ga", 0.3333, 0.6667, 0.1076], ["Ga", 0.3333, 0.1667, 0.1076], ["Ga", 0.5, 0.5, 0.1076], ["Ga", 0.6667, 0.8333, 0.1076], ["Ga", 0.5, 0.0, 0.1076], ["Ga", 0.6667, 0.3333, 0.1076], ["Ga", 0.8333, 0.6667, 0.1076], ["Ga", 0.8333, 0.1667, 0.1076], ["N", 0.1667, 0.6667, 0.1209], ["N", 0.3333, 1.0, 0.1209], ["N", 0.1667, 0.1667, 0.1209], ["N", 0.3333, 0.5, 0.1209], ["N", 0.5, 0.8333, 0.1209], ["N", 0.5, 0.3333, 0.1209], ["N", 0.6667, 0.6667, 0.1209], ["N", 0.8333, 1.0, 0.1209], ["N", 0.6667, 0.1667, 0.1209], ["N", 0.8333, 0.5, 0.1209], ["N", 0.0, 0.8333, 0.1209], ["N", 1.0, 0.3333, 0.1209], ["Ga", 0.1667, 0.6667, 0.1614], ["Ga", 0.3333, 1.0, 0.1614], ["Ga", 0.1667, 0.1667, 0.1614], ["Ga", 0.3333, 0.5, 0.1614], ["Ga", 0.5, 0.8333, 0.1614], ["Ga", 0.5, 0.3333, 0.1614], ["Ga", 0.6667, 0.6667, 0.1614], ["Ga", 0.8333, 1.0, 0.1614], ["Ga", 0.6667, 0.1667, 0.1614], ["Ga", 0.8333, 0.5, 0.1614], ["Ga", 0.0, 0.8333, 0.1614], ["Ga", 1.0, 0.3333, 0.1614], ["N", 0.0, 0.5, 0.1747], ["N", 0.1667, 0.8333, 0.1747], ["N", 0.0, 0.0, 0.1747], ["N", 0.1667, 0.3333, 0.1747], ["N", 0.3333, 0.6667, 0.1747], ["N", 0.3333, 0.1667, 0.1747], ["N", 0.5, 0.5, 0.1747], ["N", 0.6667, 0.8333, 0.1747], ["N", 0.5, 0.0, 0.1747], ["N", 0.6667, 0.3333, 0.1747], ["N", 0.8333, 0.6667, 0.1747], ["N", 0.8333, 0.1667, 0.1747], ["Ga", 0.0, 0.5, 0.2152], ["Ga", 0.1667, 0.8333, 0.2152], ["Ga", 0.0, 0.0, 0.2152], ["Ga", 0.1667, 0.3333, 0.2152], ["Ga", 0.3333, 0.6667, 0.2152], ["Ga", 0.3333, 0.1667, 0.2152], ["Ga", 0.5, 0.5, 0.2152], ["Ga", 0.6667, 0.8333, 0.2152], ["Ga", 0.5, 0.0, 0.2152], ["Ga", 0.6667, 0.3333, 0.2152], ["Ga", 0.8333, 0.6667, 0.2152], ["Ga", 0.8333, 0.1667, 0.2152], ["N", 0.1667, 0.6667, 0.2285], ["N", 0.3333, 1.0, 0.2285], ["N", 0.1667, 0.1667, 0.2285], ["N", 0.3333, 0.5, 0.2285], ["N", 0.5, 0.8333, 0.2285], ["N", 0.5, 0.3333, 0.2285], ["N", 0.6667, 0.6667, 0.2285], ["N", 0.8333, 1.0, 0.2285], ["N", 0.6667, 0.1667, 0.2285], ["N", 0.8333, 0.5, 0.2285], ["N", 0.0, 0.8333, 0.2285], ["N", 1.0, 0.3333, 0.2285], ["H", 0.3333, 1.0, 0.2496], ["H", 0.1667, 0.1667, 0.2496], ["H", 0.3333, 0.5, 0.2496], ["H", 0.5, 0.8333, 0.2496], ["H", 0.6667, 0.6667, 0.2496], ["H", 0.6667, 0.1667, 0.2496], ["H", 0.8333, 0.5, 0.2496], ["H", 0.0, 0.8333, 0.2496], ["H", 1.0, 0.3333, 0.2496], ["O", 0.3437, 0.3514, 0.6594], ["Ga", 0.4887, 0.6434, 0.7057], ["Ga", 0.8963, 0.6621, 0.7968], ["Ga", 0.322, 0.6882, 0.7541], ["N", 0.7694, 0.5487, 0.8255], ["O", 0.8518, 0.9807, 0.9135], ["O", 0.2452, 0.9442, 0.9033], ["O", 0.9938, 0.6764, 0.8679], ["Al", 0.6022, 0.5352, 0.8107], ["Al", 0.8209, 0.5055, 0.6322], ["O", 0.9877, 0.5365, 0.6189], ["O", 0.3646, 0.5618, 0.911], ["N", 0.1576, 0.6366, 0.9082], ["O", 0.6439, 0.8314, 0.6188], ["Ga", 0.5464, 0.2859, 0.8894], ["Al", 0.367, 0.4997, 0.638], ["N", 0.9693, 0.1411, 0.8586], ["O", 0.0367, 0.1465, 0.6608], ["N", 0.3441, 0.6811, 0.961], ["Ga", 0.8, 0.8465, 0.6966], ["N", 0.2208, 0.1985, 0.7104], ["O", 0.6439, 0.3436, 0.9582], ["Ga", 0.8325, 0.3013, 0.7008], ["O", 0.27, 0.1284, 0.8095], ["Ga", 0.4639, 0.4716, 0.7536], ["O", 0.141, 0.5196, 0.761], ["Ga", 0.4948, 0.8555, 0.9467], ["N", 0.7444, 0.9994, 0.7761], ["O", 0.6673, 0.861, 0.9607], ["Al", 0.8353, 0.9902, 0.9495], ["O", 0.5332, 0.9071, 0.673], ["N", 0.1722, 0.1622, 0.9037], ["Al", 0.1671, 0.1741, 0.7475], ["O", 0.4012, 0.149, 0.8649], ["Ga", 0.7779, 0.8585, 0.7882], ["O", 0.0863, 0.7919, 0.8082], ["Al", 0.0498, 0.4675, 0.8917], ["N", 0.4508, 0.3887, 0.8269], ["O", 0.9787, 0.8018, 0.9132], ["O", 0.9643, 0.9538, 0.9635], ["O", 0.7123, 0.3784, 0.8712], ["Ga", 0.1168, 0.9689, 0.7976], ["O", 0.9044, 0.4795, 0.7175], ["O", 0.7985, 0.8285, 0.8611], ["Ga", 0.6692, 0.6888, 0.6368], ["O", 0.5144, 0.5325, 0.617], ["Ga", 0.6409, 0.5009, 0.939], ["Ga", 0.9597, 0.9818, 0.8466], ["O", 0.3509, 0.8592, 0.7607], ["O", 0.0256, 0.0346, 0.6161], ["O", 0.8075, 0.6467, 0.9612], ["Ga", 0.4145, 0.9653, 0.889], ["O", 0.0866, 0.6266, 0.6725], ["O", 0.8847, 0.7465, 0.71], ["O", 0.4038, 0.026, 0.7102], ["O", 0.3474, 0.1655, 0.959], ["Al", 0.2663, 0.06, 0.6979], ["Ga", 0.7935, 0.5689, 0.8663], ["Al", 0.3503, 0.6969, 0.8883], ["O", 0.811, 0.8533, 0.6584], ["O", 0.4801, 0.6665, 0.8668], ["O", 0.5143, 0.654, 0.6608], ["N", 0.3262, 0.6583, 0.626], ["Ga", 0.0467, 0.1821, 0.6974], ["Ga", 0.2027, 0.1905, 0.6387], ["O", 0.7051, 0.3329, 0.6189], ["Ga", 0.9876, 0.5408, 0.7529], ["Ga", 0.1328, 0.3618, 0.7739], ["Al", 0.9992, 0.8339, 0.7404], ["Al", 0.1073, 0.767, 0.8973], ["Al", 0.2587, 0.8552, 0.7305], ["O", 0.2149, 0.3526, 0.6186], ["O", 0.5988, 0.2041, 0.8119], ["O", 0.256, 0.701, 0.7171], ["Al", 0.499, 0.815, 0.642], ["O", 0.8808, 0.1579, 0.9621], ["O", 0.1073, 0.0029, 0.7598], ["N", 0.2877, 0.3283, 0.7679], ["N", 0.7002, 0.6147, 0.8998], ["O", 0.692, 0.2047, 0.6743], ["O", 0.7334, 0.1403, 0.7228], ["Al", 0.2913, 0.3022, 0.8067], ["O", 0.0164, 0.3393, 0.6966], ["O", 0.9494, 0.9525, 0.8094], ["O", 0.9949, 0.3115, 0.9102], ["N", 0.2084, 0.3517, 0.9568], ["O", 0.1326, 0.794, 0.9622], ["N", 0.0104, 0.4822, 0.9612], ["Al", 0.8298, 0.0788, 0.7438], ["Ga", 0.0079, 0.1574, 0.8956], ["Ga", 0.3321, 0.0101, 0.6333], ["O", 0.4952, 0.4711, 0.7144], ["O", 0.1867, 0.8335, 0.6201], ["O", 0.8545, 0.2667, 0.8146], ["Ga", 0.5092, 0.1576, 0.9462], ["O", 0.1148, 0.9558, 0.8553], ["O", 0.3214, 0.1544, 0.6153], ["Ga", 0.1519, 0.7991, 0.8443], ["O", 0.8667, 0.7698, 0.7695], ["Ga", 0.0031, 0.2932, 0.8382], ["N", 0.3055, 0.8119, 0.8632], ["O", 0.1404, 0.3245, 0.8109], ["Ga", 0.7676, 0.3758, 0.8148], ["O", 0.8758, 0.4933, 0.7826], ["O", 0.7949, 0.5186, 0.6666], ["O", 0.5088, 0.5302, 0.9609], ["O", 0.6063, 0.5078, 0.7753], ["O", 0.6423, 0.8039, 0.7138], ["O", 0.0702, 0.7274, 0.7489], ["O", 0.7957, 0.6418, 0.6181], ["O", 0.2994, 0.508, 0.6938], ["N", 0.4744, 0.3734, 0.9131], ["Ga", 0.0256, 0.3327, 0.9487], ["Ga", 0.1624, 0.6449, 0.9479], ["Ga", 0.5024, 0.5409, 0.8921], ["N", 0.4967, 0.0018, 0.6234], ["Ga", 0.1532, 0.5398, 0.6968], ["O", 0.2583, 0.0592, 0.6623], ["Al", 0.3569, 0.5312, 0.9474], ["O", 0.534, 0.1345, 0.9085], ["O", 0.017, 0.2092, 0.7506], ["O", 0.4356, 0.623, 0.7463], ["Ga", 0.8203, 0.8095, 0.8991], ["Ga", 0.8867, 0.0231, 0.6386], ["O", 0.9023, 0.0217, 0.7149], ["N", 0.5143, 0.0131, 0.9627], ["Ga", 0.7011, 0.0796, 0.8075], ["O", 0.6349, 0.963, 0.8365], ["Al", 0.2269, 0.0668, 0.8822], ["Ga", 0.9226, 0.6211, 0.6917], ["Ga", 0.2862, 0.2541, 0.9333], ["Ga", 0.4536, 0.2183, 0.8284], ["Ga", 0.6233, 0.8, 0.8451], ["Al", 0.3436, 0.3705, 0.6949], ["O", 0.0611, 0.4541, 0.8571], ["O", 0.1461, 0.9086, 0.7146], ["O", 0.6439, 0.7182, 0.8121], ["O", 0.4695, 0.8495, 0.9082], ["Ga", 0.1594, 0.6637, 0.6359], ["Ga", 0.6673, 0.1603, 0.6363], ["Ga", 0.5707, 0.0418, 0.6977], ["Ga", 0.9769, 0.8008, 0.9507], ["O", 0.8137, 0.1323, 0.6221]]}, "structure_after_r2scan": {"lattice_angstrom": [[9.567, 5.524, 0.0], [-9.567, 5.524, 0.0], [0.0, 0.0, 48.276]], "sites_fractional": [["Ga", 0.9973, 0.5011, 0.5809], ["Ga", 0.1668, 0.8318, 0.5812], ["Ga", 0.0047, 0.0038, 0.5793], ["Ga", 0.1725, 0.3368, 0.5821], ["Ga", 0.3324, 0.664, 0.5848], ["Ga", 0.3318, 0.1682, 0.578], ["Ga", 0.5012, 0.503, 0.5798], ["Ga", 0.6609, 0.8335, 0.5804], ["Ga", 0.4972, 0.9999, 0.5823], ["Ga", 0.6672, 0.3315, 0.5804], ["Ga", 0.8292, 0.6678, 0.5806], ["Ga", 0.8332, 0.1622, 0.5827], ["N", 0.1673, 0.6648, 0.5687], ["N", 0.3322, 0.9986, 0.5673], ["N", 0.1674, 0.1716, 0.5661], ["N", 0.3342, 0.504, 0.5676], ["N", 0.494, 0.8323, 0.5685], ["N", 0.5032, 0.3356, 0.5677], ["N", 0.6673, 0.6714, 0.5669], ["N", 0.8318, 0.9982, 0.5681], ["N", 0.6675, 0.1643, 0.5685], ["N", 0.8314, 0.501, 0.5676], ["N", 0.0001, 0.8321, 0.5685], ["N", 0.9991, 0.3324, 0.5701], ["Ga", 0.1679, 0.6665, 0.528], ["Ga", 0.3335, 0.9992, 0.5272], ["Ga", 0.1668, 0.1681, 0.5266], ["Ga", 0.333, 0.5012, 0.5276], ["Ga", 0.4981, 0.8325, 0.528], ["Ga", 0.5009, 0.3342, 0.5271], ["Ga", 0.6669, 0.6677, 0.527], ["Ga", 0.8327, 0.9998, 0.5275], ["Ga", 0.6667, 0.1657, 0.5277], ["Ga", 0.8332, 0.5003, 0.5272], ["Ga", 0.0002, 0.8329, 0.5275], ["Ga", 0.0001, 0.3328, 0.5283], ["N", 0.0, 0.5, 0.5141], ["N", 0.1667, 0.8333, 0.5141], ["N", 0.0, 0.0, 0.5141], ["N", 0.1667, 0.3333, 0.5141], ["N", 0.3333, 0.6667, 0.5141], ["N", 0.3333, 0.1667, 0.5141], ["N", 0.5, 0.5, 0.5141], ["N", 0.6667, 0.8333, 0.5141], ["N", 0.5, 0.0, 0.5141], ["N", 0.6667, 0.3333, 0.5141], ["N", 0.8333, 0.6667, 0.5141], ["N", 0.8333, 0.1667, 0.5141], ["Ga", 0.0, 0.5, 0.4736], ["Ga", 0.1667, 0.8333, 0.4736], ["Ga", 0.0, 0.0, 0.4736], ["Ga", 0.1667, 0.3333, 0.4736], ["Ga", 0.3333, 0.6667, 0.4736], ["Ga", 0.3333, 0.1667, 0.4736], ["Ga", 0.5, 0.5, 0.4736], ["Ga", 0.6667, 0.8333, 0.4736], ["Ga", 0.5, 0.0, 0.4736], ["Ga", 0.6667, 0.3333, 0.4736], ["Ga", 0.8333, 0.6667, 0.4736], ["Ga", 0.8333, 0.1667, 0.4736], ["N", 0.1667, 0.6667, 0.4603], ["N", 0.3333, 1.0, 0.4603], ["N", 0.1667, 0.1667, 0.4603], ["N", 0.3333, 0.5, 0.4603], ["N", 0.5, 0.8333, 0.4603], ["N", 0.5, 0.3333, 0.4603], ["N", 0.6667, 0.6667, 0.4603], ["N", 0.8333, 1.0, 0.4603], ["N", 0.6667, 0.1667, 0.4603], ["N", 0.8333, 0.5, 0.4603], ["N", 0.0, 0.8333, 0.4603], ["N", 1.0, 0.3333, 0.4603], ["Ga", 0.1667, 0.6667, 0.4198], ["Ga", 0.3333, 1.0, 0.4198], ["Ga", 0.1667, 0.1667, 0.4198], ["Ga", 0.3333, 0.5, 0.4198], ["Ga", 0.5, 0.8333, 0.4198], ["Ga", 0.5, 0.3333, 0.4198], ["Ga", 0.6667, 0.6667, 0.4198], ["Ga", 0.8333, 1.0, 0.4198], ["Ga", 0.6667, 0.1667, 0.4198], ["Ga", 0.8333, 0.5, 0.4198], ["Ga", 0.0, 0.8333, 0.4198], ["Ga", 1.0, 0.3333, 0.4198], ["N", 0.0, 0.5, 0.4065], ["N", 0.1667, 0.8333, 0.4065], ["N", 0.0, 0.0, 0.4065], ["N", 0.1667, 0.3333, 0.4065], ["N", 0.3333, 0.6667, 0.4065], ["N", 0.3333, 0.1667, 0.4065], ["N", 0.5, 0.5, 0.4065], ["N", 0.6667, 0.8333, 0.4065], ["N", 0.5, 0.0, 0.4065], ["N", 0.6667, 0.3333, 0.4065], ["N", 0.8333, 0.6667, 0.4065], ["N", 0.8333, 0.1667, 0.4065], ["Ga", 0.0, 0.5, 0.366], ["Ga", 0.1667, 0.8333, 0.366], ["Ga", 0.0, 0.0, 0.366], ["Ga", 0.1667, 0.3333, 0.366], ["Ga", 0.3333, 0.6667, 0.366], ["Ga", 0.3333, 0.1667, 0.366], ["Ga", 0.5, 0.5, 0.366], ["Ga", 0.6667, 0.8333, 0.366], ["Ga", 0.5, 0.0, 0.366], ["Ga", 0.6667, 0.3333, 0.366], ["Ga", 0.8333, 0.6667, 0.366], ["Ga", 0.8333, 0.1667, 0.366], ["N", 0.1667, 0.6667, 0.3527], ["N", 0.3333, 1.0, 0.3527], ["N", 0.1667, 0.1667, 0.3527], ["N", 0.3333, 0.5, 0.3527], ["N", 0.5, 0.8333, 0.3527], ["N", 0.5, 0.3333, 0.3527], ["N", 0.6667, 0.6667, 0.3527], ["N", 0.8333, 1.0, 0.3527], ["N", 0.6667, 0.1667, 0.3527], ["N", 0.8333, 0.5, 0.3527], ["N", 0.0, 0.8333, 0.3527], ["N", 1.0, 0.3333, 0.3527], ["H", 0.3333, 1.0, 0.3316], ["H", 0.1667, 0.1667, 0.3316], ["H", 0.3333, 0.5, 0.3316], ["H", 0.5, 0.8333, 0.3316], ["H", 0.6667, 0.6667, 0.3316], ["H", 0.6667, 0.1667, 0.3316], ["H", 0.8333, 0.5, 0.3316], ["H", 0.0, 0.8333, 0.3316], ["H", 1.0, 0.3333, 0.3316], ["Ga", 0.0001, 0.4952, 0.9996], ["Ga", 0.1663, 0.8295, 0.001], ["Ga", 0.9977, 0.9953, 0.0017], ["Ga", 0.1755, 0.3344, 0.9978], ["Ga", 0.3344, 0.6704, 0.0009], ["Ga", 0.3338, 0.1649, 0.9983], ["Ga", 0.5014, 0.5027, 0.0], ["Ga", 0.6633, 0.833, 0.0001], ["Ga", 0.5024, 0.0026, 0.0005], ["Ga", 0.6681, 0.3369, 0.9976], ["Ga", 0.8269, 0.6595, 0.0003], ["Ga", 0.8373, 0.1671, 0.0006], ["N", 0.166, 0.6648, 0.0142], ["N", 0.3312, 0.9996, 0.0132], ["N", 0.1672, 0.1641, 0.012], ["N", 0.3354, 0.5014, 0.0133], ["N", 0.5013, 0.8352, 0.0143], ["N", 0.4997, 0.3338, 0.0123], ["N", 0.6662, 0.6684, 0.0133], ["N", 0.8315, 0.9976, 0.0137], ["N", 0.6727, 0.1737, 0.0127], ["N", 0.8325, 0.4975, 0.013], ["N", 0.9971, 0.8277, 0.0133], ["N", 0.0062, 0.3301, 0.0133], ["Ga", 0.1665, 0.6662, 0.054], ["Ga", 0.3329, 0.0002, 0.0535], ["Ga", 0.1675, 0.1673, 0.0531], ["Ga", 0.3333, 0.4999, 0.0535], ["Ga", 0.5002, 0.8336, 0.0541], ["Ga", 0.5002, 0.3333, 0.053], ["Ga", 0.6665, 0.6671, 0.0538], ["Ga", 0.8326, 0.9997, 0.054], ["Ga", 0.668, 0.1686, 0.0533], ["Ga", 0.833, 0.499, 0.0534], ["Ga", 0.9995, 0.832, 0.0538], ["Ga", 0.0015, 0.3331, 0.0534], ["N", 0.0, 0.5, 0.0671], ["N", 0.1667, 0.8333, 0.0671], ["N", 0.0, 0.0, 0.0671], ["N", 0.1667, 0.3333, 0.0671], ["N", 0.3333, 0.6667, 0.0671], ["N", 0.3333, 0.1667, 0.0671], ["N", 0.5, 0.5, 0.0671], ["N", 0.6667, 0.8333, 0.0671], ["N", 0.5, 0.0, 0.0671], ["N", 0.6667, 0.3333, 0.0671], ["N", 0.8333, 0.6667, 0.0671], ["N", 0.8333, 0.1667, 0.0671], ["Ga", 0.0, 0.5, 0.1076], ["Ga", 0.1667, 0.8333, 0.1076], ["Ga", 0.0, 0.0, 0.1076], ["Ga", 0.1667, 0.3333, 0.1076], ["Ga", 0.3333, 0.6667, 0.1076], ["Ga", 0.3333, 0.1667, 0.1076], ["Ga", 0.5, 0.5, 0.1076], ["Ga", 0.6667, 0.8333, 0.1076], ["Ga", 0.5, 0.0, 0.1076], ["Ga", 0.6667, 0.3333, 0.1076], ["Ga", 0.8333, 0.6667, 0.1076], ["Ga", 0.8333, 0.1667, 0.1076], ["N", 0.1667, 0.6667, 0.1209], ["N", 0.3333, 1.0, 0.1209], ["N", 0.1667, 0.1667, 0.1209], ["N", 0.3333, 0.5, 0.1209], ["N", 0.5, 0.8333, 0.1209], ["N", 0.5, 0.3333, 0.1209], ["N", 0.6667, 0.6667, 0.1209], ["N", 0.8333, 1.0, 0.1209], ["N", 0.6667, 0.1667, 0.1209], ["N", 0.8333, 0.5, 0.1209], ["N", 0.0, 0.8333, 0.1209], ["N", 1.0, 0.3333, 0.1209], ["Ga", 0.1667, 0.6667, 0.1614], ["Ga", 0.3333, 1.0, 0.1614], ["Ga", 0.1667, 0.1667, 0.1614], ["Ga", 0.3333, 0.5, 0.1614], ["Ga", 0.5, 0.8333, 0.1614], ["Ga", 0.5, 0.3333, 0.1614], ["Ga", 0.6667, 0.6667, 0.1614], ["Ga", 0.8333, 1.0, 0.1614], ["Ga", 0.6667, 0.1667, 0.1614], ["Ga", 0.8333, 0.5, 0.1614], ["Ga", 0.0, 0.8333, 0.1614], ["Ga", 1.0, 0.3333, 0.1614], ["N", 0.0, 0.5, 0.1747], ["N", 0.1667, 0.8333, 0.1747], ["N", 0.0, 0.0, 0.1747], ["N", 0.1667, 0.3333, 0.1747], ["N", 0.3333, 0.6667, 0.1747], ["N", 0.3333, 0.1667, 0.1747], ["N", 0.5, 0.5, 0.1747], ["N", 0.6667, 0.8333, 0.1747], ["N", 0.5, 0.0, 0.1747], ["N", 0.6667, 0.3333, 0.1747], ["N", 0.8333, 0.6667, 0.1747], ["N", 0.8333, 0.1667, 0.1747], ["Ga", 0.0, 0.5, 0.2152], ["Ga", 0.1667, 0.8333, 0.2152], ["Ga", 0.0, 0.0, 0.2152], ["Ga", 0.1667, 0.3333, 0.2152], ["Ga", 0.3333, 0.6667, 0.2152], ["Ga", 0.3333, 0.1667, 0.2152], ["Ga", 0.5, 0.5, 0.2152], ["Ga", 0.6667, 0.8333, 0.2152], ["Ga", 0.5, 0.0, 0.2152], ["Ga", 0.6667, 0.3333, 0.2152], ["Ga", 0.8333, 0.6667, 0.2152], ["Ga", 0.8333, 0.1667, 0.2152], ["N", 0.1667, 0.6667, 0.2285], ["N", 0.3333, 1.0, 0.2285], ["N", 0.1667, 0.1667, 0.2285], ["N", 0.3333, 0.5, 0.2285], ["N", 0.5, 0.8333, 0.2285], ["N", 0.5, 0.3333, 0.2285], ["N", 0.6667, 0.6667, 0.2285], ["N", 0.8333, 1.0, 0.2285], ["N", 0.6667, 0.1667, 0.2285], ["N", 0.8333, 0.5, 0.2285], ["N", 0.0, 0.8333, 0.2285], ["N", 1.0, 0.3333, 0.2285], ["H", 0.3333, 1.0, 0.2496], ["H", 0.1667, 0.1667, 0.2496], ["H", 0.3333, 0.5, 0.2496], ["H", 0.5, 0.8333, 0.2496], ["H", 0.6667, 0.6667, 0.2496], ["H", 0.6667, 0.1667, 0.2496], ["H", 0.8333, 0.5, 0.2496], ["H", 0.0, 0.8333, 0.2496], ["H", 1.0, 0.3333, 0.2496], ["O", 0.3428, 0.3412, 0.6593], ["Ga", 0.4915, 0.635, 0.7045], ["Ga", 0.8915, 0.6594, 0.7968], ["Ga", 0.3215, 0.6821, 0.7534], ["N", 0.7666, 0.5471, 0.8257], ["O", 0.8495, 0.9791, 0.9136], ["O", 0.2446, 0.9477, 0.9045], ["O", 0.9901, 0.6741, 0.8679], ["Al", 0.5993, 0.5329, 0.8109], ["Al", 0.8209, 0.5036, 0.6328], ["O", 0.9873, 0.5348, 0.619], ["O", 0.3639, 0.5635, 0.9115], ["N", 0.1534, 0.6339, 0.9086], ["O", 0.6383, 0.8289, 0.6193], ["Ga", 0.5434, 0.2865, 0.8896], ["Al", 0.37, 0.4959, 0.6395], ["N", 0.9619, 0.139, 0.8588], ["O", 0.0344, 0.1434, 0.6612], ["N", 0.3416, 0.682, 0.9613], ["Ga", 0.7991, 0.8439, 0.6969], ["N", 0.2175, 0.1931, 0.7105], ["O", 0.6406, 0.3445, 0.9587], ["Ga", 0.8284, 0.2986, 0.7007], ["O", 0.2669, 0.126, 0.8101], ["Ga", 0.4621, 0.4662, 0.7535], ["O", 0.1408, 0.5181, 0.7623], ["Ga", 0.4921, 0.8565, 0.9467], ["N", 0.7417, 0.9984, 0.7764], ["O", 0.6648, 0.8615, 0.961], ["Al", 0.8329, 0.9895, 0.9494], ["O", 0.5258, 0.8989, 0.6723], ["N", 0.168, 0.1626, 0.9041], ["Al", 0.1653, 0.1711, 0.7476], ["O", 0.3976, 0.1478, 0.8654], ["Ga", 0.7748, 0.8572, 0.7885], ["O", 0.0799, 0.7911, 0.8083], ["Al", 0.0447, 0.4671, 0.8916], ["N", 0.4486, 0.387, 0.8275], ["O", 0.9786, 0.8007, 0.9127], ["O", 0.9607, 0.9518, 0.9637], ["O", 0.7103, 0.3791, 0.8721], ["Ga", 0.1121, 0.9685, 0.7978], ["O", 0.904, 0.476, 0.718], ["O", 0.7953, 0.827, 0.8612], ["Ga", 0.6652, 0.6867, 0.6378], ["O", 0.5127, 0.5329, 0.6168], ["Ga", 0.6384, 0.5011, 0.9389], ["Ga", 0.9562, 0.9814, 0.8469], ["O", 0.3524, 0.854, 0.7597], ["O", 0.0234, 0.0337, 0.6163], ["O", 0.8067, 0.6468, 0.9612], ["Ga", 0.4115, 0.9677, 0.8892], ["O", 0.0866, 0.6243, 0.6725], ["O", 0.8823, 0.742, 0.7102], ["O", 0.4006, 0.0187, 0.7098], ["O", 0.345, 0.1664, 0.9594], ["Al", 0.2635, 0.0542, 0.6981], ["Ga", 0.7911, 0.5685, 0.8664], ["Al", 0.3461, 0.6961, 0.8888], ["O", 0.8091, 0.8521, 0.6586], ["O", 0.4773, 0.6673, 0.8672], ["O", 0.5179, 0.6291, 0.6633], ["N", 0.3293, 0.6609, 0.6265], ["Ga", 0.0438, 0.1786, 0.6979], ["Ga", 0.1992, 0.1866, 0.639], ["O", 0.7039, 0.332, 0.6189], ["Ga", 0.9884, 0.5388, 0.7535], ["Ga", 0.1304, 0.3579, 0.7741], ["Al", 0.9967, 0.8309, 0.7408], ["Al", 0.1113, 0.7693, 0.8965], ["Al", 0.2541, 0.8474, 0.7305], ["O", 0.2144, 0.3521, 0.6192], ["O", 0.596, 0.202, 0.8123], ["O", 0.2486, 0.6914, 0.7172], ["Al", 0.495, 0.834, 0.6388], ["O", 0.8807, 0.1573, 0.9625], ["O", 0.1036, 0.0001, 0.7599], ["N", 0.2855, 0.3249, 0.7682], ["N", 0.6982, 0.6149, 0.9003], ["O", 0.6887, 0.1976, 0.6741], ["O", 0.7304, 0.1363, 0.7225], ["Al", 0.2894, 0.3001, 0.8071], ["O", 0.0117, 0.3341, 0.6964], ["O", 0.9459, 0.9539, 0.8096], ["O", 0.9925, 0.3125, 0.9103], ["N", 0.2069, 0.3526, 0.9571], ["O", 0.1292, 0.7924, 0.9627], ["N", 0.0076, 0.481, 0.9616], ["Al", 0.8269, 0.0764, 0.744], ["Ga", 0.0034, 0.1572, 0.8957], ["Ga", 0.3282, 0.0072, 0.6334], ["O", 0.4927, 0.4617, 0.7145], ["O", 0.1868, 0.8307, 0.6201], ["O", 0.852, 0.2656, 0.8149], ["Ga", 0.5064, 0.1583, 0.9463], ["O", 0.1096, 0.9543, 0.8562], ["O", 0.3183, 0.1506, 0.6153], ["Ga", 0.145, 0.7975, 0.8442], ["O", 0.8639, 0.7683, 0.7695], ["Ga", 0.0011, 0.2919, 0.8382], ["N", 0.2931, 0.8098, 0.865], ["O", 0.1386, 0.3221, 0.8112], ["Ga", 0.765, 0.3748, 0.8147], ["O", 0.874, 0.4915, 0.7828], ["O", 0.7962, 0.5068, 0.6675], ["O", 0.5068, 0.5308, 0.9613], ["O", 0.6041, 0.5045, 0.7756], ["O", 0.6391, 0.8006, 0.7132], ["O", 0.0686, 0.7248, 0.7493], ["O", 0.7944, 0.6398, 0.619], ["O", 0.2958, 0.4995, 0.6927], ["N", 0.4714, 0.3736, 0.9135], ["Ga", 0.0238, 0.3328, 0.9486], ["Ga", 0.1588, 0.6439, 0.948], ["Ga", 0.5005, 0.5419, 0.8925], ["N", 0.4958, 0.0032, 0.6229], ["Ga", 0.1507, 0.5324, 0.6964], ["O", 0.2525, 0.0512, 0.6625], ["Al", 0.3552, 0.5324, 0.9477], ["O", 0.5329, 0.1362, 0.9088], ["O", 0.0149, 0.2073, 0.7504], ["O", 0.4334, 0.6159, 0.745], ["Ga", 0.8202, 0.809, 0.899], ["Ga", 0.8856, 0.0216, 0.6391], ["O", 0.9, 0.0177, 0.7153], ["N", 0.5127, 0.0145, 0.9628], ["Ga", 0.6981, 0.079, 0.8078], ["O", 0.6283, 0.9594, 0.8364], ["Al", 0.2232, 0.0665, 0.8828], ["Ga", 0.9218, 0.6169, 0.6923], ["Ga", 0.2837, 0.2552, 0.9334], ["Ga", 0.4508, 0.2162, 0.8288], ["Ga", 0.6209, 0.7986, 0.8453], ["Al", 0.3422, 0.3636, 0.6947], ["O", 0.0574, 0.4526, 0.8571], ["O", 0.1435, 0.9043, 0.715], ["O", 0.6414, 0.7159, 0.8124], ["O", 0.4643, 0.85, 0.9084], ["Ga", 0.1594, 0.6609, 0.6362], ["Ga", 0.6675, 0.1619, 0.6363], ["Ga", 0.5673, 0.0339, 0.6976], ["Ga", 0.9756, 0.8006, 0.9501], ["O", 0.8111, 0.1297, 0.6222]]}, "definitions": "The barrier for holes is the channel's valence edge less the insulator's, and that for electrons is the insulator's conduction edge less the channel's. By our own rule, the glass's valence edge passes over one filled level for every 20 anions, which in oxides usually puts it 0.2 to 0.7 eV under the highest, and with nitrogen can put it further. Its conduction edge passes over up to as many empty levels that are spread over fewer than ten atoms.", "run_times": ["r²SCAN and HSE06 on the channel's crystal (4 atoms): 11 s on 16 vCPUs (Intel Xeon).", "melt, quench and vibrations of the glass with PET-MAD, 6 runs (125 atoms): 2,813 to 3,602 s each on 4 vCPUs (AMD EPYC).", "r²SCAN relaxation of the glass in the DFT code, 6 runs (125 atoms): 126 to 528 s each on 16 vCPUs (AMD EPYC, Intel Xeon).", "levels of the glass in the DFT code, once with HSE06 and twice with dielectric-dependent PBE0, 6 runs (125 atoms): 304 to 1,065 s each on 16 vCPUs (AMD EPYC, Intel Xeon).", "melt and quench of the insulator on the channel with PET-MAD, 10 runs (311 atoms): 1,189 to 2,128 s each on 16 vCPUs (AMD EPYC).", "r²SCAN relaxation of the stack in the DFT code, 10 runs (401 atoms): 389 to 1,259 s each on 16 vCPUs (AMD EPYC, Intel Xeon)."]}